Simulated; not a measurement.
{"formula": "Sr3NF3", "space_group": "Pm-3m", "property": "surface energy and band edges", "of": {"face": "(1 0 0)", "terminations": ["SrF2, with Sr2NF at 2.57 Å beneath it as cut", "Sr2NF, with SrF2 at 2.57 Å beneath it as cut"]}, "method": {"name": "r²SCAN on a slab, with HSE06 for the band edges that are marked so", "program": "dft", "known_error": "In our tests on ten faces, ionisation energies were on average 0.4 eV off in HSE06 and 0.8 in r²SCAN, and up to 1.1 and 1.7 too low (MgO), and seven faces' affinities 0.3 and 0.4 eV off on average, and up to 0.9 and 1.2; the surface energy is untested."}, "notes": ["The band edges are the crystal's own, and leave out the face's states in the gap, which either side may hold.", "The cut breaks 7.6 Sr–F (2.57 Å) and 3.8 Sr–N (2.57 Å) bonds per nm², for the two new faces together.", "The slab's two sides differ, so its energy and stress are their means, and any pair of numbers is in the order of the terminations.", "The slab is bare and stoichiometric. A learned potential (PET-OMat) chose its cut and starting positions, from which r²SCAN relaxed it, with its middle held. A reconstruction may have been missed.", "The remaining notes are on the crystal's structure and ground state.", "The gap in r²SCAN is typically 20 to 30% too narrow, by our tests."], "caution": "Some of these results are doubtful; see the notes after them.", "structure": {"cell": {"a": 5.144}, "sites": [["Sr", "3c", 0, 0.5, 0.5], ["N", "1b", 0.5, 0.5, 0.5], ["F", "3d", 0.5, 0, 0]], "relaxed_in": "r²SCAN", "starting_structure": "a guess, made by putting other elements into another crystal's structure, and relaxing or resizing it with learned potentials", "slab": {"atoms": 28, "thickness_A": 20.6, "surface_cell": {"a": 5.14, "b": 5.14, "gamma": 90.0}}}, "values": {"mean_surface_energy_J_per_m2": 0.45, "ionisation_energy_eV": [2.0, 2.25], "electron_affinity_eV": [0.49, 0.74], "ionisation_energy_hse06_eV": [2.49, 2.59], "electron_affinity_hse06_eV": [0.23, 0.32], "empty_surface_states_below_conduction_bottom_eV": 0.57, "mean_tensile_surface_stress_averaged_over_directions_N_per_m": 1.1, "outer_atoms_move_out_from_slab_middle_A": [{"Sr": -0.06, "F": -0.16}, {"Sr": 0.02, "N": -0.12, "F": 0.24}]}, "ground_state": {"method": "r²SCAN", "program": "dft", "energy_above_hull_meV_per_atom": 86, "magnetic_order": "none"}, "notes_on_the_results": {"notes": ["The lowest of the face's empty states lies only 1.06 eV under the lower of the two vacuum levels. If it's on that side, it may reach well outside the face."]}, "run_times": {"this_property": ["The learned potential PET-OMat, first guess at the structure, which DFT may not use (7 atoms): 11 s on 4 vCPUs (AMD EPYC).", "The learned potential PET-OMat, screening and relaxations of candidate slabs, 3 runs (at most 128 atoms): from 53 s (1 face) to 3.4 min (7 faces) on 16 vCPUs (AMD EPYC), summing to 5.3 min.", "r²SCAN single point, 14 runs: from 5 s (7 atoms, 80 k-points) to 78 s (35 atoms, 8 k-points, cell with vacuum) on 4 vCPUs (Intel Xeon), summing to 7.3 min.", "r²SCAN single point, 12 runs (cell with vacuum): from 28 s (35 atoms, 8 k-points) to 3.3 min (56 atoms, 55 k-points) on 16 vCPUs, summing to 14 min.", "r²SCAN relaxation in a fixed cell, 10 runs (cell with vacuum): from 12 s (28 atoms, 16 k-points, 5 steps) to 5.0 min (112 atoms, 6 k-points, 5 steps) on 16 vCPUs, summing to 13 min.", "r²SCAN single point with band energies, 5 runs (cell with vacuum): from 29 s (28 atoms, 36 k-points, bands at 17 k-points) to 5.7 min (112 atoms, 9 k-points, bands at 12 k-points) on 16 vCPUs (Intel Xeon), summing to 13 min.", "r²SCAN single point with band energies, 2 runs (7 atoms, bands at 1 k-point): 4 s (5×5×5 k-mesh) and 5 s (54 k-points) on 4 vCPUs (Intel Xeon).", "HSE06 single point, 6 runs: from 9 s (7 atoms, 5×5×5 k-mesh) to 8.0 min (70 atoms, 4 k-points, cell with vacuum) on 16 vCPUs, summing to 16 min.", "Together these used 17 vCPU-hours.", "These runs were for 5 cuts of its faces together."]}}